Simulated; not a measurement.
{"formula": "Ce2Np2N7", "space_group": "Fd-3m", "property": "Bader charges", "method": {"name": "r²SCAN, with Bader's analysis of the density", "program": "our DFT code", "known_error": "In our tests on over 100 crystals, our DFT code's and VASP's mean charges of an element differed by 0.01 e in the median, and by about 0.3 e at most, in perchlorates, where our DFT code's match a calculation with all the electrons."}, "notes": ["Sites are numbered by element in the order of the structure's list, and are given only where an element's atoms differ by 0.05 e or more.", "A range is over the atoms of one site, which the magnetic order or its distortion makes unlike.", "A Bader charge is not an oxidation state: in a salt it's usually smaller, and in an alloy it also counts how the atoms share the space.", "Our own script averages the atoms' charges, and gives any maximum of the density on a bond between two like atoms of a non-metal or metalloid to those atoms.", "The values leave out spin–orbit coupling.", "The remaining notes are on the crystal's structure and ground state.", "A partly filled 5f shell has several states in r²SCAN, and a calculation can end in one that is up to 0.1 eV per atom above the lowest, with another gap and another ranking of the magnetic orders.", "The ground state's moments on neptunium are the spins alone, without the orbital moments that spin–orbit coupling brings. The real moments on neptunium, and their order, may be quite different, or they may vanish.", "r²SCAN puts the filled 5f levels of neptunium too high and the empty ones too low, so the real gap may be much wider than r²SCAN's.", "The ground state's two gaps alone don't show whether spin–orbit coupling has inverted the bands.", "With spin–orbit coupling a gap in r²SCAN is usually too narrow, unless the bands are inverted, so it needn't be nearer the real one than the gap without.", "r²SCAN can choose the wrong magnetic order, or give one to a crystal that really has none."], "caution": "The crystal's structure or ground state is in some doubt; see the notes after the results.", "values": {"mean_charges_e": {"Ce": 2.14, "Np": 2.42, "N": -1.3}, "charges_of_unlike_sites_e": {"Np": {"from": 2.4, "to": 2.45}, "N1": -1.46, "N2": -1.28}, "mean_basin_volumes_Å3": {"Ce": 16.4, "Np": 14.4, "N": 13.2}}, "structure": {"origin_choice": 2, "cell": {"a": 10.711}, "sites": [["Ce", "16c", 0, 0, 0], ["Np", "16d", 0.5, 0.5, 0.5], ["N", "8a", 0.125, 0.125, 0.125], ["N", "48f", 0.4133, 0.125, 0.125]], "relaxed_in": "r²SCAN", "starting_structure": "a calculated one from the Alexandria database"}, "ground_state": {"method": "r²SCAN", "program": "our DFT code", "energy_above_hull_meV_per_atom": 11, "magnetic_order": "ferromagnetic"}, "notes_on_the_results": {"notes": ["The remaining notes are on the crystal's structure and ground state.", "In its magnetic order, a distortion strains the crystal by up to 0.6% and shifts atoms by up to 0.03 Å, which is averaged out in the structure that is given."]}, "run_times": {"this_property": ["Our DFT code, r²SCAN single point with Bader charges (22 atoms, 5×5×5 k-mesh, spin-polarised): 96 s on 16 vCPUs (Intel Xeon)."]}}